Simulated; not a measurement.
{"formula": "AsF5", "space_group": "I4/m", "property": "relaxed structure and formation energy", "method": {"name": "r²SCAN+rVV10", "program": "dft", "known_error": "On crystals of molecules or chains in our tests, it missed measured formation enthalpies by 0.07 eV per atom and volumes by 3% on average; but in 131 F-rich crystals, r²SCAN+rVV10, mostly without a U, made every volume smaller than the measured one, by 6% on average. Its competing phases and elements may have used any of our builds. Put on one zero, their energies agreed within 0.13 meV per atom in nine of ten, but about one magnetic run in fifty ended in another state."}, "notes": ["A learned potential took the relaxation's first steps, and DFT finished it. No distortion of lower symmetry was looked for, except any that an order of spins or orbitals brings, so the crystal may be unstable against one.", "The hull is built from a list of measured and predicted phases of these elements, in the same method. Most of those were relaxed by a learned potential and then loosely by DFT, which in a few left the potential's cell as it was.", "A label such as F1 counts that element's sites, in the structure's order.", "The formation energy is relative to grey As and F₂ molecules.", "The gap of a halide in r²SCAN+rVV10 is typically 25 to 35% too narrow, by our tests."], "structure": {"cell": {"a": 6.21, "c": 3.782}, "sites": [["As", "2a", 0, 0, 0], ["F", "2b", 0, 0, 0.5], ["F", "8h", 0.0713, 0.2632, 0]], "relaxed_in": "r²SCAN+rVV10", "before_relaxation": {"source": "a calculated one from the Alexandria database", "space_group": "I4/m", "cell": {"a": 6.566, "c": 3.863}, "sites": [["As", "2a", 0, 0, 0], ["F", "2b", 0, 0, 0.5], ["F", "8h", 0.0628, 0.2555, 0]]}}, "values": {"formation_energy_eV_per_atom": -2.223, "energy_above_hull_meV_per_atom": 25, "cohesive_energy_eV_per_atom": 3.47, "band_gap_eV": 5.08, "gap_is_direct": false, "least_direct_gap_eV": 5.3, "density_g_per_cm3": 3.87, "volume_Å3_per_atom": 12.16, "magnetic_order": "none", "dimensions_of_bonding": 1, "is_polar": false, "nearest_neighbours_Å": {"As–F": 1.69}, "neighbours": {"As": "6 F (4 at 1.69 and 2 at 1.89 Å)", "F1": "2 As at 1.89 Å (180° apart)", "F2": "1 As at 1.69 Å"}, "lowest_mixture_of_other_formulas": [{"formula": "As2F8", "space_group": "P2_1/m", "share_of_atoms": 0.833, "formation_energy_eV_per_atom": -2.279, "structure_is_by_analogy": true}, {"formula": "F2", "space_group": "Cmce", "share_of_atoms": 0.167, "formation_energy_eV_per_atom": -0.092, "structure_is_from": "the Materials Project"}], "energy_above_that_mixture_meV_per_atom": -308}, "measured": ["Measured on AsF5 (P63/mmc): volume 15.42 Å³/atom (diffraction)."], "notes_on_the_results": {"notes": ["Through its 6 F, As shares corners with 2 As (As–F–As 180°).", "The strongest bonds, judged by their lengths, form chains, and the shortest contact between those is F–F at 2.88 Å.", "The crystal lies 25 meV per atom above another structure of this formula, a measured one (COD 1540289) in space group P6_3/mmc, made of separate AsF₅ molecules. That structure has a formation energy of −2.247 eV per atom and 13.7 Å³ per atom, and is listed with 12 atoms in its primitive cell. On its own mesh of k-points, that structure's gap is 5.9 eV in r²SCAN+rVV10.", "No moments survive from a start with parallel spins.", "The band gap is indirect, from a point near k = (0.71, 0.29, 0) to Γ. The least direct gap lies at Γ. Here k is in the reciprocal axes of the conventional cell."]}, "run_times": {"relaxation_and_ground_state": ["The learned potential PET-MAD, first guess at the structure, which DFT may not use (6 atoms): 11 s on 4 vCPUs (Intel Xeon).", "r²SCAN+rVV10 single point (6 atoms, 108 k-points, spin-polarised): 7 s on 4 vCPUs (Intel Xeon).", "r²SCAN+rVV10 relaxation (6 atoms, 108 k-points, 8 steps): 9 s on 4 vCPUs (Intel Xeon).", "r²SCAN+rVV10 relaxation (6 atoms, 500 k-points, 2 steps): 7 s on 16 vCPUs (Intel Xeon).", "r²SCAN+rVV10 single point with band energies, 2 runs (6 atoms, 160 k-points): 6 s (bands at 16 k-points) and 7 s (bands at 113 k-points) on 4 vCPUs (Intel Xeon).", "Together these used 4.5 vCPU-minutes."]}}